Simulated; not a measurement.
{"molecule": "ScCl3(NCMe)", "what": "The cross section and rate for the ionisation of (acetonitrile)trichloroscandium by electrons, with its polarisability, in the gas", "formula": "C2H3Cl3NSc", "ligands": {"NCMe": "acetonitrile"}, "about": "Each species is calculated as one molecule in vacuum, in its lowest form found. Molecules are chosen to fill series, and some have never been made.", "series": ["The ions of MCl3(NCMe), in the gas", "The ions of ScCl3L (L neutral), in the gas"], "method": {"structure": "The lowest form found of the neutral, a singlet, from starts that the learned potential OrbMol-v2 proposed. It was relaxed in ωB97X-D3(BJ), in PySCF.", "cross_section": "The binary-encounter-Bethe (BEB) model of Kim and Rudd (Phys. Rev. A 50, 3954), a formula with no fitted constant, on the binding and kinetic energies of Hartree–Fock orbitals from PySCF 2.15.1. Those are in def2-TZVP. The level with the largest share (95%) of the orbital that ωB97X-D3(BJ)'s ion lacks is moved to ωB97M-V's vertical ionisation energy, as is any that lies above that, and the others keep Hartree–Fock's energies, which are often too deep. The rates depend strongly on those levels, so they're rougher than the peak. It's the total over all the ions that a collision gives, but leaves out excitation followed by autoionisation. Orbitals of like energies are listed together. Atoms beyond Ne have that basis uncontracted, and SBKJC core potentials, after Huo and Kim (Chem. Phys. Lett. 319, 576). Ionisation from those cores is left out.", "on_G₀W₀'s_levels": "The same sum, on ωB97X-D3(BJ)'s orbitals in that basis, with their binding energies from PySCF's G₀W₀ (density-fitted, by analytic continuation), and with no level moved. Each estimates a band of the photoelectron spectrum, without spin–orbit coupling, though beyond about 20 eV a real band often breaks up into satellites. Levels that DFT puts deeper than 40 eV only keep DFT's energies, and are marked so. A level's make-up is Löwdin's, in the free atoms' orbitals.", "dipole_and_polarisability": "ωB97M-V without its VV10 term, in PySCF, with all electrons in x2c-TZVPPall and diffuse functions. The polarisability is the electronic part alone, from the dipole in small static fields."}, "checks_against_measurements": ["On 1 measured peak cross section of a transition metal's compound, BEB on Hartree–Fock's levels is off by 0.30 Å² (2.0%), but that is too few to judge. BEB on G₀W₀'s levels is off by 9.7%.", "The rates, and the cross sections away from the peak, aren't checked.", "On 23 measured first photoelectron bands of transition metals' compounds (mostly closed shells), G₀W₀ is off by a mean of 0.25 eV (2.6%) and at most 0.7 eV, which passes the limit of 5% that was set beforehand. Their deeper levels aren't checked.", "On 16 measured polarisabilities (of hydrides, halides, three metallocenes and OsO4), ωB97M-V is off by a mean of 0.31 Å³ (3.6%), which passes the limit of 6% that was set beforehand, as do its trends. It had no case like this one, so this counts as unchecked."], "vertical_ionisation_energy_eV": {"ωB97M-V": 10.61, "PBE0-D3(BJ)": 10.1, "r²SCAN-D4": 9.83, "B2GP-PLYP-D3(BJ)": 10.46, "CCSD(T)": 10.74}, "Hartree–Fock_orbitals_[binding_eV,kinetic_eV,electrons]": [[11.5, 23.3, 2, "moved to the ionisation energy"], [11.9, 22.5, 6], [12.2, 21.9, 4], [12.8, 27.4, 4], [13.3, 24.1, 2], [15.3, 37.8, 4], [18.8, 27.3, 4], [19.0, 47.9, 2], [21.1, 44.0, 2], [28.1, 15.7, 6], [30.1, 38.7, 2], [36.0, 61.2, 2], [45.4, 56.9, 6], [73.1, 32.6, 2], [309.2, 435.8, 4], [426.1, 601.9, 2]], "BEB_cross_section_Å²": {"12 eV": 0.219, "15 eV": 2.61, "20 eV": 6.84, "30 eV": 12.6, "50 eV": 17.3, "70 eV": 18.3, "100 eV": 17.7, "200 eV": 13.9, "500 eV": 8.13, "1000 eV": 4.92}, "its_peak": {"eV": 72, "Å²": 18.3}, "BEB_rate_coefficient_for_Maxwellian_electrons_m³_per_s": {"kT = 2 eV": {"value": 3.4e-16, "with_the_methods'_highest_and_lowest_ionisation_energies": [3.3e-16, 4e-16]}, "kT = 3 eV": {"value": 3.3e-15, "with_the_methods'_highest_and_lowest_ionisation_energies": [3.2e-15, 3.6e-15]}, "kT = 5 eV": {"value": 2.4e-14, "with_the_methods'_highest_and_lowest_ionisation_energies": [2.3e-14, 2.5e-14]}, "kT = 10 eV": {"value": 1.3e-13, "with_the_methods'_highest_and_lowest_ionisation_energies": [1.3e-13, 1.3e-13]}}, "on_G₀W₀'s_levels": {"G₀W₀_levels_[binding_eV,kinetic_eV,electrons,make-up]": [[10.8, 23.6, 2, "100% Cl 3p"], [11.2, 23.0, 6, "94% Cl 3p"], [11.5, 22.9, 4, "89% Cl 3p"], [11.9, 29.0, 4, "86% Cl 3p"], [12.4, 25.0, 2, "88% Cl 3p"], [14.8, 39.2, 4, "50% N 2p, 36% C 2p"], [16.8, 50.9, 2, "56% N 2p"], [17.8, 28.1, 4, "63% C 2p, 24% H 1s"], [19.3, 42.6, 2, "46% C 2p"], [23.5, 15.9, 6, "90% Cl 3s"], [26.8, 40.1, 2, "47% C 2s, 25% C 2p"], [30.9, 62.1, 2, "42% N 2s, 29% C 2s"], [39.6, 56.2, 6, "98% Sc 3p"], [62.7, 32.3, 2, "98% Sc 3s", "DFT's"], [282.9, 435.3, 4, "99% C 1s", "DFT's"], [394.5, 601.2, 2, "99% N 1s", "DFT's"]], "BEB_cross_section_Å²": {"12 eV": 0.588, "15 eV": 3.57, "20 eV": 8.27, "30 eV": 14.7, "50 eV": 19.6, "70 eV": 20.5, "100 eV": 19.7, "200 eV": 15.4, "500 eV": 8.92, "1000 eV": 5.38}, "its_peak": {"eV": 70, "Å²": 20.5}, "BEB_rate_coefficient_for_Maxwellian_electrons_m³_per_s": {"kT = 2 eV": 4.8e-16, "kT = 3 eV": 4.3e-15, "kT = 5 eV": 2.9e-14, "kT = 10 eV": 1.5e-13}, "agreement": "Its first level, at 10.78 eV, is 2% above ωB97M-V's vertical ionisation energy without its spin–orbit shift. Its peak is 12% above that on Hartree–Fock's levels, and its rate at kT = 3 eV is 32% above theirs."}, "in_ωB97M-V": {"dipole_moment_D": 9.93, "mean_polarisability_Å³": 15.8}, "atoms_in_ωB97X-D3(BJ)_Å": "Sc 0.000 0.000 0.000; Cl 0.229 -1.837 1.352; Cl -2.021 1.081 0.056; Cl 1.860 1.309 -0.281; C -0.373 -2.130 -4.323; C -0.242 -1.490 -3.025; N -0.141 -0.986 -2.004; H -1.260 -1.742 -4.826; H -0.471 -3.208 -4.183; H 0.513 -1.916 -4.921", "run_times": ["ωB97X-D3(BJ) relaxations of a neutral species, with its vibrations, and its single points in four functionals and with spin–orbit coupling, and its ions at that structure, its Hartree–Fock orbitals and its dipole in small fields, in PySCF (10 atoms): 842 s on 8 vCPUs (AMD EPYC).", "ωB97X-D3(BJ) single points of a neutral and its cation, with the neutral's Hartree–Fock orbitals and G0W0 levels, in PySCF (10 atoms): 100 s on 8 vCPUs (Intel Xeon)."]}